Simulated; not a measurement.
{"formula": "Sc(NH3)Cl3", "space_group": "P-1", "property": "electronic permittivity and Born charges", "method": {"name": "HSE06 perturbation theory, with the ions held, on the structure from r²SCAN+rVV10", "program": "dft", "known_error": "In our tests of HSE06 on 19 crystals without moments, the electronic permittivity was typically 2% from the measured one, and at worst 35% too low, but no tested crystal was molecular or hydrogen-bonded."}, "notes": ["The indices and the reflectance, at normal incidence, hold well below the gap and above the vibrations, and the polarisability is by Clausius and Mossotti's relation. A single permittivity is a mean over directions, and the single index and the reflectance follow from the mean electronic permittivity. The principal indices are listed lowest first, and the birefringence is their spread.", "Tensors have x along a and y in the plane of a and b, and a Born tensor is that of the atom at its site's listed position, with a row for each direction of the field. An element's sites are numbered in the structure's order.", "The structure's stability wasn't tested in HSE06.", "The remaining notes are on the crystal's structure and ground state.", "The gap in r²SCAN+rVV10 is typically 20 to 30% too narrow, by our tests."], "values": {"electronic_permittivity": 2.86, "refractive_index": 1.69, "principal_refractive_indices": [1.65, 1.687, 1.734], "birefringence": 0.083, "reflectance_below_the_gap": 0.066, "electronic_polarisability_Å3_per_formula_unit": 12.1, "electronic_permittivity_tensor": [[2.78, 0.07, -0.09], [0.07, 2.88, -0.05], [-0.09, -0.05, 2.91]], "born_charges_e": [{"site": "Sc1", "mean": 3.24, "tensor": [[3.03, 0.05, -0.55], [0.07, 3.31, -0.13], [-0.62, -0.12, 3.39]]}, {"site": "Sc2", "mean": 3.26, "tensor": [[3.12, 0.58, -0.29], [0.59, 3.29, -0.1], [-0.24, -0.1, 3.36]]}, {"site": "N1", "mean": -1.0, "tensor": [[-0.98, -0.22, -0.23], [-0.26, -1.0, -0.07], [-0.19, -0.1, -1.01]]}, {"site": "N2", "mean": -0.99, "tensor": [[-0.96, 0.2, 0.26], [0.23, -1.05, -0.09], [0.24, -0.06, -0.95]]}, {"site": "H1", "mean": 0.33, "tensor": [[0.4, 0.01, 0.03], [-0.05, 0.3, -0.01], [-0.01, -0.02, 0.29]]}, {"site": "H2", "mean": 0.41, "tensor": [[0.21, -0.03, 0.01], [-0.09, 0.75, -0.16], [0.02, 0, 0.27]]}, {"site": "H3", "mean": 0.43, "tensor": [[0.25, 0.02, 0.18], [0, 0.26, 0.13], [-0.02, -0.01, 0.76]]}, {"site": "H4", "mean": 0.4, "tensor": [[0.2, 0.01, -0.15], [0, 0.25, 0.12], [0.03, -0.05, 0.75]]}, {"site": "H5", "mean": 0.41, "tensor": [[0.23, 0, -0.03], [0.06, 0.73, -0.18], [-0.03, -0.03, 0.27]]}, {"site": "H6", "mean": 0.32, "tensor": [[0.37, -0.02, 0.01], [0.02, 0.27, -0.02], [0.06, 0, 0.33]]}, {"site": "Cl1", "mean": -1.1, "tensor": [[-0.87, 0.2, 0.49], [0.14, -0.93, 0.24], [0.44, 0.22, -1.5]]}, {"site": "Cl2", "mean": -1.11, "tensor": [[-0.9, -0.44, -0.15], [-0.41, -1.32, 0.36], [-0.09, 0.37, -1.09]]}, {"site": "Cl3", "mean": -1.18, "tensor": [[-1.09, 0.43, 0.41], [0.5, -1.33, -0.36], [0.43, -0.35, -1.12]]}, {"site": "Cl4", "mean": -1.19, "tensor": [[-1.18, -0.45, -0.37], [-0.51, -1.26, -0.32], [-0.42, -0.33, -1.13]]}, {"site": "Cl5", "mean": -1.12, "tensor": [[-0.9, 0.23, 0.41], [0.19, -0.96, 0.25], [0.38, 0.23, -1.5]]}, {"site": "Cl6", "mean": -1.12, "tensor": [[-0.94, -0.55, -0.01], [-0.46, -1.3, 0.34], [0, 0.37, -1.11]]}]}, "structure": {"cell": {"a": 6.924, "b": 9.06, "c": 9.141, "alpha": 72.44, "beta": 78.03, "gamma": 78.82}, "sites": [["Sc", "2i", 0.0834, 0.1948, 0.4386], ["Sc", "2i", 0.3999, 0.3087, 0.0503], ["N", "2i", 0.2918, 0.2866, 0.5353], ["N", "2i", 0.2982, 0.7983, 0.0425], ["H", "2i", 0.1843, 0.7729, 0.0036], ["H", "2i", 0.2756, 0.4062, 0.4997], ["H", "2i", 0.2674, 0.2569, 0.6541], ["H", "2i", 0.2681, 0.762, 0.1613], ["H", "2i", 0.2842, 0.9177, 0.0134], ["H", "2i", 0.4386, 0.2488, 0.5034], ["Cl", "2i", 0.0889, 0.4212, 0.2019], ["Cl", "2i", 0.1061, 0.955, 0.6633], ["Cl", "2i", 0.2087, 0.6786, 0.434], ["Cl", "2i", 0.2272, 0.1912, 0.9241], ["Cl", "2i", 0.4, 0.08, 0.2863], ["Cl", "2i", 0.4137, 0.5503, 0.8299]], "relaxed_in": "r²SCAN+rVV10", "starting_structure": "a measured one from the Crystallography Open Database"}, "ground_state": {"method": "r²SCAN+rVV10", "program": "dft", "energy_above_hull_meV_per_atom": 0, "magnetic_order": "none"}, "run_times": {"this_property": ["HSE06 single point (32 atoms, 8 k-points): 24 s on 16 vCPUs (AMD EPYC).", "HSE06 DFPT permittivity and Born charges with their ground state (32 atoms, 8 k-points, further k-points of its own for the field's response): 3.8 min on 32 vCPUs (Intel Xeon).", "Together these used 2.1 vCPU-hours."]}}